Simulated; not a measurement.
{"material": "YRh₅ on AlN(0001)", "family": "contacts to nitride semiconductors", "design": {"semiconductor": "AlN", "face": "(0001)", "contact": "YRh5"}, "name": "YRh₅ on AlN(0001)", "semiconductor": "AlN", "semiconductor_face": "(0001)", "contact": "YRh5", "contact_structure": "relaxed from COD 1523668", "contact_space_group": "P6/mmm", "spin": "none, so any magnetic order is left out", "terminating_element": null, "segregated_element": null, "method": "Periodic cells of alternating semiconductor and contact, each with two interfaces and its own orientation of the contact, which takes the strain. The learned potential PET-MAD chose each cell's endings and arrangement. Our DFT code then relaxed all but the semiconductor's middle in r²SCAN (PAW, 480 eV). The potential searched the cell twice, on slabs with 6 and with 12 Å of the contact, and the first structure was kept unless the second was over 0.02 J/m² lower by that potential. A barrier joins r²SCAN's Fermi level to the bulk's HSE06 band edges through the electrostatic potential in that middle, with spin–orbit coupling in the valence edge. It is the named face's, and the interface energy is the mean of that face's and the opposite one's. The interface energy is against the bulk semiconductor and a bulk supercell of the strained contact that is free to distort, at the chemical potentials given, which are in the middle of any range that is left free, and against the pure element for any added atoms. That supercell has the area in which the cell was searched, and is at least 8 Å thick. The interface energy with no reservoir has each cell at the potentials that favour it least, of those that the two crystals allow. A relaxation has settled once its forces are under 0.12 eV/Å and the next step promises under 0.03 eV, or once they are under 0.35 eV/Å and two steps have gained under 0.03 eV.", "check_against_measurements": {"summary": "This method failed its comparison with measurements on such contacts. Against published electron barriers of 13 contacts on GaN and AlN, it was 1.16 eV off (root mean square), though studies of n-type and p-type layers differ by more than that among themselves. Within one study, the difference between two contacts was 1.00 eV off, which is worse than the 0.42 eV of predicting none. AlGaN₂, BN, most compounds and interface energies are unchecked. That comparison came before the search was made to favour stoichiometric faces, and a rerun of most of its cases was still worse than predicting none. The calculated gaps of GaN and AlN are 3.15 and 5.61 eV, against a measured 3.43 (Liu et al., MRS Proceedings) and 6.02 (Physical Review B 82, 075208, 2010). So these values are this method's, and aren't known to be a real contact's.", "properties": {}}, "notes": ["with one cell, the barrier is that of the arrangement found, and another search could give a different one", "on this polar face the barrier is rough, as the potential's slope in the semiconductor's middle is followed in a straight line to the face", "every interface is clean and at 0 K; the search lets the outer 3 to 4 Å of each crystal mix, which for a reactive metal can take up most or all of the contact, as that may be only 11 Å thick", "the search is short and can miss the lowest arrangement, and the barriers have no image lowering or band bending", "the k-mesh is shifted to leave out the zone's centre, so states at a band's very edge aren't sampled; a negative barrier means that the Fermi level lies in the band, and its size is rough", "VASP supplied the band edges' small steps from the k-mesh to the true extrema, and the spin–orbit shift", "in choosing the cells, any more or less N than a stoichiometric face has was priced at whichever end of the semiconductor's range of chemical potentials favours it least", "the search could add or remove outer atoms, so the element that meets the contact needn't be the one that usually ends this face"], "caution": "Some of these results are doubtful; see the notes after them.", "electron_barrier_eV": 3.02, "hole_barrier_eV": 2.58, "hse06_band_gap_eV": 5.61, "interface_energy_J_per_m2": 0.43, "interface_energy_with_no_reservoir_J_per_m2": 1.43, "values_are": "means over the cells", "cells_without_a_result": 0, "barrier_standard_error_eV": 0.27, "barrier_standard_error_is": "from the 0.27 eV by which such a contact's cells usually scatter", "chemical_potentials_against_the_elements_eV": {"Al": -1.63, "N": -1.63, "Y": -0.98, "Rh": -0.2}, "cells": [{"contact_face": "(0001)", "contact_strains_percent": [3.8, 3.8], "area_angstrom2": 25.1, "formula": "Al27N27Rh19Y7", "electron_barrier_eV": 3.02, "hole_barrier_eV": 2.58, "interface_energy_J_per_m2": 0.43, "rough_electron_barrier_at_the_opposite_face_eV": 1.95, "k_mesh": [6, 6, 1], "largest_force_eV_per_angstrom": 0.102, "relaxation_settled": true, "thickest_mixed_layer_angstrom": 0.0, "contact_atoms": 26, "contact_atoms_over_3.6_angstrom_from_the_semiconductors": 20, "structure_from_the_learned_potential": {"lattice_angstrom": [[0.0, 5.38, 0.0], [-4.659, -2.69, 0.0], [0.414, 0.376, 40.47]], "species": ["Rh", "Rh", "Rh", "Y", "Rh", "Y", "N", "N", "N", "Al", "Al", "Al", "N", "N", "N", "Al", "Al", "Al", "N", "N", "N", "Al", "Al", "Al", "N", "N", "N", "Al", "Al", "Al", "N", "N", "N", "Al", "Al", "Al", "N", "N", "N", "Al", "Al", "Al", "N", "N", "N", "Al", "Al", "Al", "N", "N", "N", "Al", "Al", "Al", "N", "N", "N", "Al", "Al", "Al", "Rh", "Rh", "Rh", "Y", "Rh", "Y", "Rh", "Rh", "Rh", "Rh", "Y", "Y", "Rh", "Rh", "Rh", "Rh", "Rh", "Y", "Rh", "Rh"], "cartesian_positions_angstrom": [[-4.671, -1.788, -14.388], [-2.469, 2.086, -14.435], [-2.264, -0.647, -14.201], [0.003, 3.504, -12.84], [-3.212, -2.027, -12.121], [-1.578, 0.848, -11.956], [-0.037, -0.006, -10.322], [-1.539, 2.65, -10.343], [-3.083, 0.024, -10.309], [-4.611, -0.879, -9.661], [-1.564, 4.419, -9.652], [-3.148, 1.81, -9.652], [-1.55, 4.473, -7.783], [-4.656, -0.895, -7.786], [-3.11, 1.8, -7.78], [-1.552, 2.684, -7.16], [-3.103, 0.002, -7.167], [-0.003, 0.001, -7.163], [-3.105, -0.002, -5.284], [-0.002, -0.0, -5.282], [-1.552, 2.688, -5.28], [0.001, 1.792, -4.671], [-1.553, 4.482, -4.671], [-3.107, 1.792, -4.672], [0.0, 1.793, -2.781], [-1.553, 4.483, -2.781], [-3.106, 1.793, -2.781], [-3.106, 0.0, -2.193], [0.0, 0.0, -2.193], [-1.553, 2.69, -2.193], [-3.106, 0.0, -0.294], [0.0, 0.0, -0.294], [-1.553, 2.69, -0.294], [0.0, 1.793, 0.294], [-1.553, 4.483, 0.294], [-3.106, 1.793, 0.294], [0.0, 1.793, 2.193], [-1.553, 4.483, 2.193], [-3.106, 1.793, 2.193], [-3.106, 0.0, 2.781], [0.0, 0.0, 2.781], [-1.553, 2.69, 2.781], [-3.106, 0.001, 4.69], [-0.001, -0.001, 4.685], [-1.556, 2.691, 4.687], [-0.003, 1.793, 5.262], [-1.552, 4.483, 5.267], [-3.108, 1.795, 5.268], [-0.005, 1.796, 7.17], [-3.109, 1.797, 7.181], [-1.548, 4.485, 7.181], [-3.109, -0.003, 7.738], [-1.556, 2.69, 7.746], [-4.657, -2.678, 7.757], [-3.11, -0.02, 9.644], [-1.562, 2.692, 9.67], [-4.645, -2.656, 9.688], [-1.541, 4.495, 10.263], [-3.118, 1.764, 10.261], [-0.005, 1.827, 10.296], [-1.682, 2.272, 12.335], [-4.059, 0.909, 12.491], [-1.62, -0.457, 12.709], [-3.957, -1.723, 13.714], [-2.449, 1.191, 14.55], [-0.802, 3.644, 15.202], [-5.323, -1.794, 16.403], [-3.013, 2.341, 17.006], [-5.382, 1.456, 17.979], [-3.122, -0.416, 16.519], [-5.132, -1.228, 19.157], [-4.47, -3.983, 20.778], [-2.569, 3.361, 19.684], [-2.871, 0.461, 18.877], [-2.128, -0.034, 21.623], [-4.344, -1.422, 21.996], [-2.0, -2.797, 22.065], [-4.296, -4.208, 24.194], [-1.294, 0.974, 24.006], [-2.634, -1.272, 23.975]]}, "structure_relaxed_in_r2scan": {"lattice_angstrom": [[0.0, 5.38, 0.0], [-4.659, -2.69, 0.0], [0.412, 0.431, 40.609]], "species": ["Rh", "Rh", "Rh", "Y", "Rh", "Y", "N", "N", "N", "Al", "Al", "Al", "N", "N", "N", "Al", "Al", "Al", "N", "N", "N", "Al", "Al", "Al", "N", "N", "N", "Al", "Al", "Al", "N", "N", "N", "Al", "Al", "Al", "N", "N", "N", "Al", "Al", "Al", "N", "N", "N", "Al", "Al", "Al", "N", "N", "N", "Al", "Al", "Al", "N", "N", "N", "Al", "Al", "Al", "Rh", "Rh", "Rh", "Y", "Rh", "Y", "Rh", "Rh", "Rh", "Rh", "Y", "Y", "Rh", "Rh", "Rh", "Rh", "Rh", "Y", "Rh", "Rh"], "cartesian_positions_angstrom": [[-4.771, -1.965, -14.457], [-2.46, 2.04, -14.525], [-2.421, -0.682, -14.285], [-0.088, 3.431, -12.969], [-3.363, -2.166, -12.184], [-1.661, 0.808, -11.98], [-0.039, 0.008, -10.296], [-1.547, 2.656, -10.322], [-3.079, 0.019, -10.243], [-4.624, -0.875, -9.676], [-1.56, 4.42, -9.65], [-3.148, 1.816, -9.658], [-1.546, 4.473, -7.763], [-4.658, -0.894, -7.774], [-3.108, 1.805, -7.765], [-1.549, 2.685, -7.164], [-3.103, 0.003, -7.182], [-0.001, 0.006, -7.168], [-3.104, 0.002, -5.282], [0.0, 0.003, -5.274], [-1.551, 2.69, -5.271], [0.003, 1.795, -4.676], [-1.553, 4.484, -4.677], [-3.106, 1.793, -4.677], [0.0, 1.793, -2.781], [-1.553, 4.483, -2.781], [-3.106, 1.793, -2.781], [-3.106, 0.0, -2.193], [0.0, 0.0, -2.193], [-1.553, 2.69, -2.193], [-3.106, 0.0, -0.294], [0.0, 0.0, -0.294], [-1.553, 2.69, -0.294], [0.0, 1.793, 0.294], [-1.553, 4.483, 0.294], [-3.106, 1.793, 0.294], [0.0, 1.793, 2.193], [-1.553, 4.483, 2.193], [-3.106, 1.793, 2.193], [-3.106, 0.0, 2.781], [0.0, 0.0, 2.781], [-1.553, 2.69, 2.781], [-3.101, 0.004, 4.68], [0.004, 0.004, 4.675], [-1.55, 2.694, 4.68], [0.004, 1.796, 5.27], [-1.545, 4.489, 5.273], [-3.105, 1.798, 5.273], [0.004, 1.798, 7.166], [-3.104, 1.8, 7.172], [-1.537, 4.493, 7.172], [-3.099, 0.001, 7.754], [-1.548, 2.697, 7.751], [-4.648, -2.675, 7.784], [-3.091, -0.014, 9.643], [-1.556, 2.705, 9.649], [-4.636, -2.653, 9.702], [-1.529, 4.487, 10.305], [-3.098, 1.766, 10.284], [-0.005, 1.846, 10.297], [-1.724, 2.181, 12.426], [-4.085, 0.826, 12.505], [-1.67, -0.552, 12.749], [-4.001, -1.795, 13.729], [-2.508, 1.078, 14.584], [-0.814, 3.578, 15.295], [-5.271, -1.803, 16.323], [-2.966, 2.296, 17.03], [-5.348, 1.492, 18.098], [-3.069, -0.41, 16.636], [-5.067, -1.201, 18.99], [-4.574, -4.0, 20.886], [-2.579, 3.297, 19.786], [-2.829, 0.471, 19.006], [-2.214, -0.042, 21.699], [-4.456, -1.417, 21.995], [-2.108, -2.821, 22.186], [-4.39, -4.264, 24.236], [-1.347, 0.923, 24.071], [-2.798, -1.319, 24.053]]}}], "notes_on_the_results": {"notes": ["at this strain the contact's ideal crystal is unstable, and distorts in the cell as it does in the bulk; the interface energy is rough, since a thin film needn't distort just as that bulk does, and each 0.03 eV an atom between them is worth about 0.2 J/m², or 25% of a typical 1 J/m²", "the search could add or remove atoms at the chemical potentials given, as if from a reservoir, and the interface energy includes what that gained; had the two crystals been their only source, with pure elements left over, the same cells would give 1.43 J/m², or less if those elements reacted in turn", "in cell 1 the thin contact has sheared, changed its structure or lost its order, as most atoms in its middle have left its crystal's sites, and the interface energy includes what that gained"]}, "run_times": ["structure search with the learned potential PET-MAD, 2 runs (80 to 207 atoms): 649 to 1,209 s each on 16 vCPUs (AMD EPYC).", "r²SCAN relaxation in our DFT code (80 atoms): 122 s on 16 vCPUs (AMD EPYC).", "r²SCAN single point in our DFT code (80 atoms): 294 s on 16 vCPUs (AMD EPYC).", "structure search with the learned potential PET-MAD (75 atoms): 429 s on 16 vCPUs (Intel Xeon).", "relaxation of the strained bulk contact with the learned potential PET-MAD (6 atoms): 30 s on 4 vCPUs (Intel Xeon).", "relaxations of a shaken bulk supercell with the learned potential PET-MAD (12 atoms): 15 s on 16 vCPUs (AMD EPYC).", "r²SCAN relaxation of a bulk supercell of the contact in our DFT code (12 atoms): 18 s on 16 vCPUs (Intel Xeon).", "r²SCAN single point of a bulk supercell of the contact in our DFT code, 2 runs (12 atoms): 10 to 14 s each on 16 vCPUs (AMD EPYC).", "r²SCAN single points of the bulk references in our DFT code (6 atoms): 13 s on 16 vCPUs (Intel Xeon)."]}